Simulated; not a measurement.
{"material": "amorphous Si₅₆La₂₉Al₁₅ oxide", "family": "silicate glasses and oxynitrides", "design": {"base": "Si", "second": "La", "second_percent": 29, "third": "Al", "third_percent": 15, "fourth": null, "fourth_percent": 0, "nitrogen": 0}, "nominal_atomic_percent": {"Al": 5.4, "La": 10.43, "O": 64.03, "Si": 20.14}, "method": "One cell of this glass, which learned potentials quenched from the melt and DFT then relaxed. One cell's values scatter about the glass's. Springs kept the hot anions from pairing. So fast a quench leaves more disorder than a real glass has, and the composition may really crystallise or unmix. VASP then calculated the cells in r²SCAN+rVV10 at one k-point, without spin. A cell counts as relaxed if no force is over 0.15 eV/Å. A learned potential proposes how the ions follow a strain or a field, and directions in which it slides are pinned. That can leave one cell's modulus a fifth too high. The moduli are Voigt's averages, an upper bound. Neighbours are counted within 1.32 times the cation's usual distance to its three nearest anions, and their means are over the cations. The mean bond length averages each kind of bond's median. The formation energy is from the elements' crystals and molecules, whose runs had their own cutoff and k-meshes, with no correction. The electrons' responses are plain r²SCAN's. The spectrum is of independent electrons on a finer mesh, with the empty bands raised by HSE06's shift. Tauc's line is fitted where α is 30,000 to 200,000 per cm, and no gap is given where it ends well below the cells' lowest transitions. The index is at 633 nm, from ε∞ in a finite field, with that spectrum's dispersion.", "check_against_measurements": {"summary": "Against measurements on dense films and bulk glasses of oxides and oxynitrides, this method's mean error, and its root-mean-square error in a change, were: density 1% low and 5% (45 cases); Young's modulus 18% low and 21% (29 cases); index 1% high and 3% (34 cases); dielectric constant κ 3% low and 37% (76 cases); Tauc gap 13% low and 23% (31 cases, and 1 with no value). Over amorphous materials of all sorts, they were 1% high and 2% for 50 bond lengths, and 1% high and 13% for 53 coordination numbers. No formation energy or thermal conductivity was compared.", "properties": {"density": {"bar": "met", "least_change_taken_as_resolved": "12%"}, "Young's modulus": {"bar": "missed, with an error in a change of 21% (23% among films), against a bar of 11% and 64% for predicting no change", "least_change_taken_as_resolved": "26%"}, "refractive index": {"bar": "missed, with an error in a change of 4.1% among films, against a bar of 3.5% and 19% for predicting no change", "least_change_taken_as_resolved": "7%"}, "dielectric constant κ": {"bar": "missed, with an error in a change of 37% (45% among films), against a bar of 15% and 90% for predicting no change", "least_change_taken_as_resolved": "57%"}, "Tauc gap": {"bar": "missed, with an error in a change of 23%, against a bar of 9% and 39% for predicting no change", "least_change_taken_as_resolved": "26%"}, "mean bond length": {"bar": "missed, with an error in a change of 2.7% among films, against a bar of 2% and 22% for predicting no change", "least_change_taken_as_resolved": "4%"}, "mean coordination number": {"bar": "missed, with an error in a change of 13% (15% among films), against a bar of 10% and 69% for predicting no change", "least_change_taken_as_resolved": "17%"}}}, "atoms_in_the_cell": {"Al": 5, "La": 11, "O": 64, "Si": 20}, "density_g_per_cm3": 3.995, "youngs_modulus_gpa": 88.526, "mean_coordination": 5.111, "mean_bond_length_angstrom": 2.053, "formation_energy_ev_per_atom": -3.286, "static_dielectric_constant": 10.879, "refractive_index": 1.728, "tauc_gap_ev": 6.606, "bulk_modulus_gpa": 72.944, "shear_modulus_gpa": 34.108, "electronic_dielectric_constant": 2.938, "hse06_gap_between_levels_at_gamma_ev": 5.646, "failures": [], "structure_from_the_learned_potential": {"cubic_cell_side_angstrom": 11.06, "positions_angstrom": {"Al": [[8.746, 5.973, 8.886], [4.226, 0.616, 0.956], [0.834, 4.458, 8.079], [0.081, 3.234, 2.55], [3.963, 9.983, 9.13]], "La": [[2.409, 2.37, 5.523], [0.804, 9.766, 0.485], [6.452, 8.234, 8.154], [9.88, 9.993, 8.477], [8.274, 3.974, 3.913], [3.228, 6.004, 6.08], [9.449, 3.015, 10.875], [0.864, 8.903, 4.405], [4.548, 10.279, 5.073], [6.355, 0.846, 9.176], [7.249, 6.224, 0.69]], "O": [[7.408, 6.97, 9.64], [2.33, 9.851, 8.652], [2.527, 0.163, 4.296], [10.889, 8.139, 2.149], [5.171, 4.301, 9.071], [6.225, 2.679, 7.388], [7.34, 2.902, 9.68], [10.888, 8.186, 9.839], [9.512, 2.835, 2.114], [6.671, 1.931, 2.766], [4.354, 0.007, 10.4], [9.66, 10.6, 11.023], [8.698, 6.53, 2.525], [1.776, 7.345, 8.251], [9.531, 8.312, 5.195], [8.782, 7.317, 7.518], [7.058, 10.77, 4.043], [2.048, 1.854, 7.701], [2.885, 3.844, 10.633], [5.128, 10.294, 7.827], [10.701, 1.178, 6.981], [6.782, 4.156, 1.589], [9.86, 5.643, 5.716], [10.915, 4.408, 3.817], [2.839, 8.7, 6.228], [6.287, 3.747, 4.903], [1.224, 2.097, 3.225], [0.604, 3.745, 0.931], [2.556, 5.29, 1.734], [1.213, 5.923, 10.579], [10.765, 5.81, 8.534], [9.008, 5.147, 10.481], [0.954, 4.37, 6.32], [2.604, 4.421, 4.257], [5.276, 7.272, 6.107], [8.826, 2.396, 5.498], [7.655, 4.903, 7.957], [7.514, 9.874, 9.835], [7.129, 8.952, 5.618], [2.564, 0.561, 1.496], [5.919, 7.987, 3.568], [0.276, 0.534, 9.424], [4.656, 8.446, 9.728], [8.726, 9.244, 3.154], [0.062, 3.095, 8.855], [4.756, 1.511, 5.517], [8.453, 8.426, 0.848], [4.125, 3.866, 6.348], [9.254, 10.789, 5.442], [1.134, 6.607, 4.969], [5.045, 10.955, 2.396], [4.341, 6.07, 3.394], [2.535, 8.308, 0.205], [0.418, 9.252, 6.908], [7.373, 10.908, 1.24], [3.347, 8.569, 3.441], [4.397, 3.495, 2.583], [5.224, 2.045, 0.626], [4.003, 6.118, 10.331], [0.574, 10.598, 2.726], [2.585, 4.881, 8.335], [4.843, 7.571, 1.247], [7.62, 6.474, 5.165], [8.282, 0.615, 7.651]], "Si": [[9.01, 6.987, 5.942], [9.299, 7.998, 2.259], [3.687, 4.737, 9.529], [3.906, 7.624, 10.919], [1.787, 4.709, 0.437], [0.589, 1.619, 8.289], [3.462, 4.753, 2.968], [6.432, 7.546, 5.042], [1.848, 8.84, 7.504], [8.328, 9.714, 4.65], [6.654, 3.808, 8.517], [0.268, 5.259, 5.106], [6.608, 0.307, 2.608], [1.756, 0.601, 2.91], [5.412, 2.955, 5.955], [5.758, 2.958, 1.844], [0.642, 6.891, 9.388], [8.24, 9.937, 0.249], [9.159, 1.122, 6.354], [4.465, 7.617, 2.852]]}}, "structure_relaxed_by_dft": {"cubic_cell_side_angstrom": 11.053, "positions_angstrom": {"Al": [[8.763, 5.973, 8.885], [4.223, 0.613, 0.946], [0.845, 4.454, 8.079], [0.079, 3.237, 2.548], [3.949, 9.966, 9.119]], "La": [[2.399, 2.365, 5.521], [0.804, 9.784, 0.475], [6.471, 8.245, 8.17], [9.891, 10.004, 8.47], [8.268, 3.98, 3.909], [3.218, 6.006, 6.078], [9.475, 2.99, 10.856], [0.87, 8.884, 4.38], [4.553, 10.272, 5.09], [6.319, 0.847, 9.13], [7.24, 6.216, 0.687]], "O": [[7.43, 6.969, 9.639], [2.318, 9.836, 8.643], [2.53, 0.173, 4.295], [10.878, 8.138, 2.144], [5.193, 4.311, 9.065], [6.226, 2.691, 7.371], [7.344, 2.878, 9.663], [10.884, 8.183, 9.827], [9.507, 2.835, 2.098], [6.656, 1.934, 2.774], [4.344, 0.005, 10.381], [9.649, 10.614, 11.0], [8.672, 6.528, 2.523], [1.78, 7.33, 8.235], [9.52, 8.314, 5.183], [8.796, 7.329, 7.524], [7.057, 10.762, 4.05], [2.082, 1.834, 7.704], [2.897, 3.833, 10.631], [5.103, 10.28, 7.8], [10.708, 1.162, 7.009], [6.73, 4.185, 1.621], [9.857, 5.645, 5.714], [10.902, 4.409, 3.809], [2.84, 8.695, 6.213], [6.283, 3.75, 4.884], [1.217, 2.101, 3.228], [0.616, 3.731, 0.934], [2.556, 5.297, 1.733], [1.216, 5.911, 10.567], [10.761, 5.801, 8.529], [9.004, 5.122, 10.47], [0.949, 4.362, 6.322], [2.568, 4.424, 4.262], [5.27, 7.267, 6.142], [8.865, 2.419, 5.508], [7.677, 4.902, 7.949], [7.495, 9.882, 9.821], [7.123, 8.958, 5.632], [2.561, 0.569, 1.49], [5.889, 7.995, 3.598], [0.313, 0.524, 9.448], [4.655, 8.441, 9.724], [8.702, 9.234, 3.146], [0.092, 3.084, 8.86], [4.752, 1.513, 5.505], [8.452, 8.431, 0.834], [4.116, 3.867, 6.336], [9.266, 10.795, 5.423], [1.135, 6.603, 4.964], [5.038, 10.946, 2.39], [4.332, 6.062, 3.405], [2.521, 8.295, 0.195], [0.405, 9.236, 6.898], [7.369, 10.906, 1.242], [3.317, 8.56, 3.431], [4.359, 3.475, 2.592], [5.216, 2.047, 0.625], [4.01, 6.109, 10.335], [0.572, 10.596, 2.718], [2.592, 4.873, 8.332], [4.837, 7.566, 1.254], [7.61, 6.477, 5.181], [8.272, 0.603, 7.632]], "Si": [[9.008, 6.99, 5.946], [9.288, 7.994, 2.251], [3.699, 4.728, 9.523], [3.902, 7.618, 10.916], [1.795, 4.701, 0.435], [0.625, 1.604, 8.304], [3.442, 4.748, 2.978], [6.418, 7.55, 5.067], [1.842, 8.828, 7.488], [8.333, 9.708, 4.651], [6.673, 3.807, 8.507], [0.27, 5.249, 5.104], [6.601, 0.307, 2.614], [1.758, 0.606, 2.908], [5.406, 2.961, 5.939], [5.732, 2.957, 1.856], [0.648, 6.886, 9.381], [8.228, 9.945, 0.242], [9.172, 1.124, 6.347], [4.45, 7.611, 2.86]]}}, "run_times": ["melt and quench on the learned potential PET-MAD-S 1.6 (with VASP's single points, to correct its pressure), 6 runs (100 to 103 atoms): 5,514 to 5,962 s each on 4 vCPUs (AMD EPYC).", "r²SCAN+rVV10 relaxation in VASP, 6 runs (100 to 103 atoms): 334 to 1,359 s each on 16 vCPUs (AMD EPYC, Intel Xeon).", "r²SCAN response to a field in VASP, 4 runs (100 to 103 atoms): 1,202 to 2,603 s each on 16 vCPUs (AMD EPYC, Intel Xeon).", "r²SCAN response to a field in VASP (again, by damped steps, as the Born charges had missed their sum rule), 2 runs (100 atoms): 2,965 to 3,405 s each on 16 vCPUs (AMD EPYC).", "r²SCAN+rVV10 force constants in VASP, 4 runs (100 to 103 atoms): 510 to 1,167 s each on 16 vCPUs (AMD EPYC).", "r²SCAN+rVV10 elastic constants in VASP, 6 runs (100 to 103 atoms): 1,259 to 1,653 s each on 16 vCPUs (AMD EPYC, Intel Xeon).", "HSE06 levels in VASP, 4 runs (100 to 103 atoms): 211 to 300 s each on 16 vCPUs (AMD EPYC, Intel Xeon).", "r²SCAN optical spectrum in VASP, 4 runs (100 to 103 atoms): 673 to 1,012 s each on 16 vCPUs (AMD EPYC, Intel Xeon)."]}